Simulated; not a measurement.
{"formula": "WPdPt2", "space_group": "P4/mmm", "property": "optical response and colour of a metal", "method": {"name": "r²SCAN", "program": "dft", "known_error": "In our tests on 21 metals, its reflectance near 633 nm missed the measured one by 4 percentage points in the median, but by 19 to 28 in copper, TiN and AuAl₂, and in an earlier test by 38 in VN."}, "notes": ["The spectrum is that of independent particles, without local fields or spin–orbit coupling. The free electrons' damping isn't calculated, but taken as 0.1 eV. The transitions between bands are smeared by 0.1 eV, and their lifetimes, which would smooth peaks and dips, are left out.", "A reflectance is a flat surface's at normal incidence, and the colour is that of its mirror reflection in daylight. They and ε are means over polarisations. The film is free-standing and has that mean ε, and the sunlight is AM1.5G. The sphere is far smaller than the wavelength, and a value for a range is a mean over photon energy.", "The lowest plasmon is taken as the first energy at which ε₁ rises through zero with an ε₂ under 2, or under 5 if that zero is sharp."], "structure": {"cell": {"a": 2.777, "c": 7.897}, "sites": [["W", "1a", 0, 0, 0], ["Pd", "1b", 0, 0, 0.5], ["Pt", "2h", 0.5, 0.5, 0.2391]], "relaxed_in": "r²SCAN", "starting_structure": "a calculated one from the Alexandria database"}, "values": {"unscreened_plasma_energy_of_free_electrons_eV": 7.01, "least_unscreened_plasma_energy_over_polarisations_eV": 5.3, "polarisation_of_plasmon_and_onset": "across c", "lowest_plasmon_eV": null, "interband_onset_eV": null, "reflectance_percent": {"450 nm": 64, "550 nm": 64, "633 nm": 62, "650 nm": 62}, "permittivity_at_633_nm": {"ε1": -4.2, "ε2": 28}, "interband_ε2": {"0.5 eV": 87, "0.75 eV": 46, "1 eV": 38, "1.25 eV": 37, "1.5 eV": 31, "2 eV": 28, "3 eV": 18, "5 eV": 7.3}, "plasmonic_quality_−ε1/ε2_at_633_nm": 0.15, "colour_CIELAB": {"L*": 84, "a*": -1, "b*": -1, "C*": 1}, "sunlight_absorbed_by_an_opaque_piece_percent": 30, "daylight_through_a_10_nm_film_percent": 14, "width_of_hyperbolic_range_eV": 0.0, "absorption_of_a_small_sphere_in_water_um2_per_um3": {"400 to 700 nm": 10, "700 to 1350 nm": 3.5}, "mean_interband_ε2_from_800_to_2500_nm": 43}, "ground_state": {"method": "r²SCAN", "program": "dft", "energy_above_hull_meV_per_atom": 24, "magnetic_order": "none"}, "notes_on_the_results": {"notes": ["The free electrons' plasma energy is 7.01 eV (7.7 across c and 5.3 along c). The plasmon is given for light polarised across c, where the crystal conducts best. That polarisation's ε₁ first rises through zero at 8.70 eV, but with an ε₂ of 4.1 that is too damped to count as a plasmon. With such a loss a zero counts only if its width is under a fifth of its energy, and this one's width is more than that energy. That polarisation has no plasmon up to 24 eV.", "For light polarised across c, the ε₂ of the transitions between bands is already over 1 at 0.3 eV, the lowest energy that is looked at, so no onset is given.", "At 633 nm, depending on the polarisation, it reflects 63% across c and 59% along c, a contrast of 4 points.", "The absorption of a small sphere of it in water has no strong, clear peak between 0.5 and 5 eV, but rises to 72 μm² per μm³ by 5 eV. The sphere's plasmon needs ε₁ near −3.5 and a small ε₂.", "From 1.16 eV to 1.25 eV, ε₁ is negative for one polarisation and positive for another. But to count as hyperbolic it has to be larger in size than ε₂ in both, and no such range is 0.05 eV wide. Within that stretch it comes nearest at 1.20 eV, where ε is −32 + 38i across c and 0.79 + 44i along c."]}, "run_times": {"this_property": ["r²SCAN single point with independent-particle optics (4 atoms, 968 k-points, 484-point k-mesh for the optics, 76 bands, k·p interpolation between the k-points): 99 s on 4 vCPUs (Intel Xeon)."]}}